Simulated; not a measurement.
{"formula": "BaIn2P2", "space_group": "P2_1/c", "property": "electric field gradients and quadrupole couplings", "method": {"name": "r²SCAN+rVV10", "program": "dft", "known_error": "In our tests on 74 crystals, 83 quadrupole couplings of various elements lay typically 10% from the measured ones, and within 25% four times in five, though small ones can be far off."}, "notes": ["The gradients are for atoms at rest. Vzz is the tensor's principal value of largest size. A coupling is the size of eQVzz/h, for the isotope's tabulated quadrupole moment Q (Stone, IAEA, INDC(NDS)-0833, 2021). A site's number counts its element's sites in the structure's order.", "Spin–orbit coupling is left out, which can move the gradients at and beside In. In our tests it moved some heavy elements' by next to nothing, and Bi's in Bi₂Se₃ by over half.", "The remaining notes are on the crystal's structure and ground state.", "The gap in r²SCAN+rVV10 is typically 20 to 30% too narrow, by our tests."], "caution": "Some of these results are doubtful; see the notes after them.", "values": {"sites": {"Ba": {"Vzz_1e21_V_per_m2": 3.91, "asymmetry": 0.86, "isotope": "137Ba", "quadrupole_coupling_size_MHz": 22.3, "highest_NQR_line_MHz": 12.5}, "In1": {"Vzz_1e21_V_per_m2": -8.22, "asymmetry": 0.35, "Vzz_axis": "at 44° to its shortest bond (to P)", "isotope": "115In", "quadrupole_coupling_size_MHz": 153, "highest_NQR_line_MHz": 25.3}, "In2": {"Vzz_1e21_V_per_m2": -7.94, "asymmetry": 0.17, "Vzz_axis": "at 60° to its shortest bond (to P)", "isotope": "115In", "quadrupole_coupling_size_MHz": 148, "highest_NQR_line_MHz": 24.6}, "P1": {"Vzz_1e21_V_per_m2": 2.43, "asymmetry": 0.23}, "P2": {"Vzz_1e21_V_per_m2": 1.8, "asymmetry": 0.75}}}, "structure": {"cell": {"a": 7.562, "b": 10.301, "c": 7.873, "beta": 116.52}, "sites": [["Ba", "4e", 0.0803, 0.1039, 0.2671], ["In", "4e", 0.425, 0.7124, 0.8781], ["In", "4e", 0.4316, 0.0106, 0.76], ["P", "4e", 0.2038, 0.6769, 0.0461], ["P", "4e", 0.2802, 0.1174, 0.9646]], "relaxed_in": "r²SCAN+rVV10", "starting_structure": "a guess, made by putting other elements into another crystal's structure, and relaxing or resizing it with learned potentials"}, "ground_state": {"method": "r²SCAN+rVV10", "program": "dft", "energy_above_hull_meV_per_atom": 35, "magnetic_order": "none"}, "notes_on_the_results": {"notes": ["By Löwdin's projections, In1's p orbital along the axis of Vzz holds 0.70 electrons, and the two across it 0.56 each on average; In2's p orbital along the axis of Vzz holds 0.71 electrons, and the two across it 0.55 each on average. These counts move charge from anions to cations, so they compare only between sites with like neighbours, and to about 0.03 electron. In our tests an imbalance of under 0.2 electron followed the gradient poorly.", "Where the asymmetry is near 1, Vzz's sign and axis say little.", "The remaining notes are on the crystal's structure and ground state.", "The crystal lies 35 meV per atom above another structure of this formula, a measured one (COD 2017325) in space group P2_1/m."]}, "run_times": {"this_property": ["r²SCAN+rVV10 single point with electric field gradients (20 atoms, 90 k-points): 21 s on 16 vCPUs (Intel Xeon).", "r²SCAN+rVV10 single point (20 atoms, 90 k-points): 26 s on 16 vCPUs (AMD EPYC).", "Together these used 13 vCPU-minutes."]}}